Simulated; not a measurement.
{"formula": "MnO(OH)", "space_group": "Pnma", "property": "relaxed structure and formation energy", "method": {"name": "r²SCAN+U (U = 1.7 eV on Mn)", "program": "dft", "known_error": "On oxides and halides with a U in our tests, it missed measured formation enthalpies by 0.03 eV per atom and volumes by 1% on average. Its competing phases and elements may have used any of our builds. Put on one zero, their energies agreed within 0.13 meV per atom in nine of ten, but about one magnetic run in fifty ended in another state."}, "notes": ["The hull is built from a list of measured and predicted phases of these elements, in the same method. Most of those were relaxed by a learned potential and then loosely by DFT, which in a few left the potential's cell as it was.", "The energies of the metals with a U, and of O₂, F₂ and Cl₂, each have a shift that is fitted to measured formation enthalpies.", "The formation energy leaves out zero-point energy, which matters with so much hydrogen.", "A label such as O1 counts that element's sites, in the structure's order.", "The formation energy is relative to Mn's fitted energy, O₂'s fitted energy and H₂ molecules.", "Its gap is called direct or indirect in the zone of the magnetic cell, which is twice as large as the crystal's primitive cell and folds its bands.", "In our tests on oxides, the gap in r²SCAN with a U missed measured ones by 0.5 eV on average, and was about as often too wide as too narrow.", "r²SCAN+U can choose the wrong magnetic order, or give one to a crystal that really has none."], "caution": "Some of these results are doubtful; see the notes after them.", "structure": {"cell": {"a": 10.763, "b": 2.882, "c": 4.565}, "sites": [["Mn", "4c", 0.1408, 0.25, 0.0531], ["O", "4c", 0.3132, 0.25, 0.8022], ["O", "4c", 0.4284, 0.25, 0.3075], ["H", "4c", 0.3934, 0.25, 0.1034]], "relaxed_in": "r²SCAN+U (U = 1.7 eV on Mn)", "before_relaxation": {"source": "a measured one from the Crystallography Open Database", "space_group": "Pnma", "cell": {"a": 10.667, "b": 2.871, "c": 4.554}, "sites": [["Mn", "4c", 0.1401, 0.25, 0.0501], ["O", "4c", 0.3135, 0.25, 0.7989], ["O", "4c", 0.4298, 0.25, 0.3053], ["H", "4c", 0.401, 0.25, 0.141]]}}, "values": {"formation_energy_eV_per_atom": -1.687, "energy_above_hull_meV_per_atom": 0, "band_gap_eV": 1.72, "gap_is_direct": false, "least_direct_gap_eV": 1.81, "density_g_per_cm3": 4.12, "volume_Å3_per_atom": 8.85, "magnetic_order": "antiferromagnetic", "kind_of_order_is_decided_in_this_method": true, "net_moment_μB_per_formula_unit": 0.0, "dimensions_of_bonding": 3, "is_polar": false, "nearest_neighbours_Å": {"O–H": 1.01, "Mn–O": 1.9}, "neighbours": {"Mn": "6 O at 1.90 to 2.37 Å [MnO₆ octahedron, uneven bonds, angles 78 to 99°]", "O1": "1 H at 1.62 Å (bonded to another atom) and 3 Mn (2 at 1.90 and 1 at 2.18 Å, the nearest two 99° apart)", "O2": "1 H at 1.01 Å and 3 Mn (2 at 1.97 and 1 at 2.37 Å, the nearest two 94° apart)", "H": "1 O at 1.01 Å, facing 1 O at 1.62 Å (O–H···O 170°)"}, "shortest_distances_of_other_pairs_Å": {"Mn–Mn": 2.88}, "lowest_mixture_of_other_formulas": [{"formula": "Mn2O3", "space_group": "Pbca", "share_of_atoms": 0.625, "formation_energy_eV_per_atom": -2.018, "structure_is_from": "the Materials Project"}, {"formula": "H2O", "space_group": "Cmc2_1", "share_of_atoms": 0.375, "formation_energy_eV_per_atom": -1.094, "structure_is_from": "the Materials Project"}], "energy_above_that_mixture_meV_per_atom": -15}, "measured": ["Measured at an unlisted temperature: a = 10.667 Å, b = 2.871 Å and c = 4.554 Å (Kohler et al., Journal of Solid State Chemistry, 1997; COD 9009773). The relaxed volume is 1.5% larger. In the measured cell, the relaxed fractional coordinates put every atom but H within 0.02 Å of its measured place, and every H within 0.19 Å. A measured place of H is often rough, above all where it was found with X-rays, which hardly see H and put it too near the atom that it is bonded to.", "The measured bulk modulus is 84 GPa, with its pressure derivative fixed at 4, by x-ray diffraction under pressure, on a natural powder that also held manganite (Wiethoff et al., Physics and Chemistry of Minerals, 2017).", "Measured: density 4140 kg/m³ (groutite, α).", "Measured: density 4.2 g/cm³ (groutite, given as specific gravity).", "Measured on MnO(OH) (monoclinic, P21/c): formation enthalpy -577 kJ/mol (298 K).", "Measured on MnO(OH) (monoclinic, P21/c): formation enthalpy -577 kJ/mol, or -1.5 eV/atom (298 K).", "Measured: volume 8.72 Å³/atom (diffraction)."], "notes_on_the_results": {"notes": ["DFT reaches this structure both by itself and after a learned potential has taken the relaxation's first steps. No distortion of lower symmetry was looked for, except any that an order of spins or orbitals brings, so the crystal may be unstable against one.", "Through its 6 O, Mn shares edges with 4 Mn, and corners with 4 Mn (Mn–O–Mn 122°).", "The strongest bonds, judged by their lengths, form a three-dimensional network, which would be layers without the Mn–O bonds of 2.37 Å or more.", "Another structure of this formula, a measured one (COD 9009774) in space group P2_1/c, lies 3 meV per atom below the crystal, which counts as a tie, and its volume is about 4% smaller.", "The relaxed crystal is itself among the listed phases, one from the Materials Project, and the Materials Project or the COD lists a sample in its space group.", "In its magnetic order, a distortion strains the crystal by up to 0.4%, which is averaged out in the structure that is given.", "Occupations of the d shells' natural orbitals, out of 1 for each spin, with U = 1.7 eV on Mn: Mn, majority 1.00 × 2, 0.99, 0.98, 0.46 and minority 0.25, 0.14, 0.09, 0.07, 0.06.", "The electrons with a U may settle in several states, and this is the lowest that a search found in this cell."]}, "run_times": {"relaxation_and_ground_state": ["r²SCAN+U single point, 10 runs (spin-polarised): from 10 s (16 atoms, 72 k-points) to 24 s (16 atoms, 140 k-points, light settings) on 4 vCPUs (AMD EPYC), summing to 2.5 min.", "r²SCAN+U single point, 14 runs (spin-polarised): from 8 s (16 atoms, 140 k-points, light settings) to 21 s (32 atoms, 144 k-points) on 16 vCPUs (AMD EPYC), summing to 2.6 min.", "r²SCAN+U search for the lowest filling of the orbitals, 3 runs (spin-polarised, light settings): from 11 s (32 atoms, 10 k-points) to 16 s (16 atoms, 20 k-points) on 4 vCPUs (AMD EPYC), summing to 42 s.", "r²SCAN+U relaxation, 4 runs (spin-polarised): from 15 s (16 atoms, 72 k-points, 6 steps) to 26 s (32 atoms, 48 k-points, 7 steps) on 16 vCPUs (AMD EPYC), summing to 76 s.", "r²SCAN+U single point with band energies, 3 runs (32 atoms, 144 k-points, spin-polarised): from 17 s (bands at 10 k-points) to 71 s (bands at 109 k-points) on 16 vCPUs (AMD EPYC), summing to 2.0 min.", "Together these used 1.8 vCPU-hours."]}}